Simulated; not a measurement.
{"material": "amorphous Si₃₀Ge₂₉Se₂₂S₁₉", "family": "selector and phase-change alloys", "design": {"base": "Si", "second": "S", "second_percent": 19, "third": "Se", "third_percent": 22, "fourth": "Ge", "fourth_percent": 29}, "nominal_atomic_percent": {"Ge": 29.0, "S": 19.0, "Se": 22.0, "Si": 30.0}, "method": "One cell of this glass, which learned potentials quenched from the melt and DFT then relaxed. One cell's values scatter about the glass's. The melts were cooled under a load, which was chosen to bring six trial glasses near their measured densities. So fast a quench leaves more disorder than a real glass has, and the composition may really crystallise or unmix. VASP then calculated the cells in r²SCAN+rVV10 at one k-point, without spin. A cell counts as relaxed if no force is over 0.15 eV/Å. A learned potential proposes how the ions follow a strain or a field, and directions in which it slides are pinned. That can leave one cell's modulus a fifth too high. The moduli are Voigt's averages, an upper bound. Neighbours are counted within 0.4 Å of the sum of their covalent radii but not across four-membered rings, and their means are over the atoms. The mean bond length averages each kind of bond's median. The formation energy is from the elements' crystals and molecules, whose runs had their own cutoff and k-meshes, with no correction. The electrons' responses are plain r²SCAN's. The spectrum is of independent electrons on a finer mesh, with the empty bands raised by HSE06's shift. Tauc's line is fitted where α is 100,000 to 400,000 per cm. The index is at 1550 nm, from that spectrum alone. The index leaves out the defects' absorption, below the Tauc gap or under 0.25 eV in r²SCAN. A nearly gapless cell's index can be a fifth from the others'.", "check_against_measurements": {"summary": "Against measurements on chalcogenide films and glasses, this method's mean error, and its root-mean-square error in a change, were: density 3% low and 4% (32 cases, and 1 with no value); Young's modulus 14% low and 20% (32 cases); index 7% high and 11% (18 cases); dielectric constant κ 4% high and 24% (8 cases, and 2 with no value); Tauc gap 22% low and 29% (27 cases). Over amorphous materials of all sorts, they were 1% high and 2% for 50 bond lengths, and 1% high and 13% for 53 coordination numbers. Between like materials the Tauc gap did no better than predicting no change. There were too few cases to judge dielectric constant κ. No formation energy or thermal conductivity was compared.", "properties": {"density": {"bar": "met", "least_change_taken_as_resolved": "10%"}, "Young's modulus": {"bar": "missed, with an error in a change of 20%, against a bar of 13% and 44% for predicting no change", "least_change_taken_as_resolved": "22%"}, "refractive index": {"bar": "missed, with an error in a change of 11%, against a bar of 3.5% and 22% for predicting no change", "least_change_taken_as_resolved": "13%"}, "mean bond length": {"bar": "missed, with an error in a change of 2.7% among films, against a bar of 2% and 22% for predicting no change", "least_change_taken_as_resolved": "4%"}, "mean coordination number": {"bar": "missed, with an error in a change of 13% (15% among films), against a bar of 10% and 69% for predicting no change", "least_change_taken_as_resolved": "17%"}}, "failed": {"Tauc gap, between like materials": "an error in a change of 29%, against a bar of 9% and 24% for predicting no change"}}, "atoms_in_the_cell": {"Ge": 29, "S": 19, "Se": 22, "Si": 30}, "density_g_per_cm3": 3.417, "youngs_modulus_gpa": 35.175, "mean_coordination": 3.14, "mean_bond_length_angstrom": 2.348, "formation_energy_ev_per_atom": -0.183, "static_dielectric_constant": 11.372, "refractive_index": 2.973, "tauc_gap_ev": 1.236, "bulk_modulus_gpa": 23.821, "shear_modulus_gpa": 14.026, "electronic_dielectric_constant": 8.173, "hse06_gap_between_levels_at_gamma_ev": 0.762, "failures": [], "structure_from_the_learned_potential": {"cubic_cell_side_angstrom": 13.712, "positions_angstrom": {"Ge": [[1.289, 9.5, 9.893], [10.7, 9.403, 9.38], [10.508, 5.941, 1.174], [4.896, 5.859, 9.162], [0.209, 12.953, 1.419], [10.439, 12.526, 12.507], [12.884, 6.916, 3.393], [12.093, 0.845, 1.863], [8.973, 11.199, 10.984], [9.33, 0.839, 8.124], [4.837, 8.245, 8.269], [13.044, 6.03, 0.931], [0.637, 12.422, 12.728], [9.579, 4.308, 9.747], [13.417, 7.538, 12.692], [10.019, 5.887, 11.57], [2.051, 8.258, 12.0], [2.355, 9.424, 4.529], [10.859, 1.066, 11.673], [13.035, 3.982, 13.02], [5.861, 3.722, 8.439], [11.399, 2.344, 13.69], [8.477, 5.516, 13.522], [7.693, 6.104, 6.303], [8.183, 4.222, 7.748], [9.089, 1.969, 10.336], [2.537, 11.432, 8.903], [12.781, 10.58, 9.957], [8.86, 10.82, 8.557]], "S": [[1.047, 13.102, 5.402], [13.301, 11.105, 2.647], [2.931, 13.026, 10.525], [4.907, 10.418, 12.062], [1.868, 8.051, 2.798], [6.507, 13.135, 11.462], [5.204, 4.022, 13.452], [11.244, 7.454, 6.571], [6.457, 6.243, 10.857], [3.258, 5.407, 10.761], [2.944, 4.73, 6.734], [4.455, 12.258, 5.091], [11.187, 13.648, 4.505], [3.513, 1.254, 7.044], [0.418, 5.463, 4.641], [8.865, 8.908, 4.367], [7.109, 0.308, 8.073], [5.57, 3.149, 4.816], [8.934, 2.501, 4.518]], "Se": [[2.913, 1.375, 3.388], [11.773, 3.227, 6.772], [8.474, 0.121, 1.847], [0.189, 0.636, 8.912], [3.829, 13.398, 0.337], [13.202, 5.49, 9.351], [9.562, 3.535, 0.976], [4.584, 7.307, 0.013], [6.514, 5.949, 2.695], [4.326, 8.359, 5.638], [1.276, 8.094, 7.903], [1.759, 10.307, 13.589], [10.648, 5.665, 3.689], [7.987, 9.246, 11.966], [4.931, 10.292, 1.967], [8.01, 12.571, 5.171], [5.164, 2.414, 10.296], [4.949, 11.328, 8.526], [10.561, 8.96, 1.21], [2.756, 4.642, 2.041], [0.754, 2.458, 11.824], [7.196, 8.012, 7.64]], "Si": [[2.182, 6.116, 3.679], [10.497, 12.485, 7.892], [9.973, 8.285, 11.363], [10.478, 12.882, 1.189], [3.905, 11.141, 0.097], [9.609, 7.104, 5.209], [9.552, 2.62, 6.583], [12.348, 11.168, 12.219], [0.628, 9.519, 6.232], [12.366, 8.666, 5.151], [3.451, 11.32, 3.414], [6.909, 1.023, 10.065], [9.162, 0.436, 4.004], [10.646, 10.128, 4.434], [2.474, 13.167, 2.209], [5.916, 5.277, 4.784], [11.609, 9.064, 12.88], [4.755, 5.44, 1.279], [11.81, 3.7, 9.05], [3.049, 0.15, 5.277], [12.786, 12.409, 8.443], [12.726, 1.905, 10.402], [3.816, 6.111, 5.312], [10.203, 12.078, 5.652], [4.824, 12.072, 10.674], [4.868, 5.697, 12.115], [11.202, 10.9, 2.3], [4.444, 3.148, 6.628], [12.419, 5.726, 11.489], [0.857, 11.742, 7.058]]}}, "structure_relaxed_by_dft": {"cubic_cell_side_angstrom": 13.703, "positions_angstrom": {"Ge": [[1.369, 9.453, 9.886], [10.721, 9.515, 9.5], [10.519, 5.853, 1.15], [4.92, 5.83, 9.155], [0.063, 12.934, 1.245], [10.385, 12.609, 12.591], [12.862, 6.843, 3.397], [12.106, 0.928, 1.965], [8.79, 11.35, 11.143], [9.379, 0.842, 8.148], [4.79, 8.209, 8.295], [13.04, 5.975, 0.941], [0.62, 12.379, 12.548], [9.552, 4.308, 9.766], [13.455, 7.524, 12.73], [10.007, 5.912, 11.572], [2.14, 8.195, 12.028], [2.334, 9.46, 4.45], [10.92, 1.091, 11.668], [13.068, 3.974, 13.005], [5.835, 3.676, 8.426], [11.49, 2.308, 0.002], [8.469, 5.518, 13.51], [7.696, 6.103, 6.307], [8.166, 4.207, 7.762], [9.099, 1.973, 10.373], [2.594, 11.367, 8.818], [12.878, 10.61, 10.033], [8.858, 10.867, 8.72]], "S": [[0.976, 13.091, 5.385], [13.259, 11.091, 2.585], [3.009, 13.051, 10.345], [4.846, 10.384, 11.97], [1.89, 8.017, 2.748], [6.542, 13.067, 11.451], [5.279, 4.007, 13.443], [11.251, 7.454, 6.552], [6.488, 6.277, 10.826], [3.304, 5.388, 10.785], [2.968, 4.78, 6.722], [4.415, 12.33, 4.969], [11.131, 13.569, 4.611], [3.443, 1.276, 6.97], [0.463, 5.423, 4.639], [8.844, 8.862, 4.343], [7.136, 0.341, 8.079], [5.519, 3.161, 4.767], [8.88, 2.43, 4.567]], "Se": [[2.742, 1.376, 3.288], [11.748, 3.325, 6.756], [8.38, 0.027, 1.954], [0.193, 0.707, 8.795], [3.741, 13.408, 0.236], [13.166, 5.526, 9.345], [9.584, 3.479, 0.941], [4.694, 7.308, 0.029], [6.599, 5.895, 2.695], [4.307, 8.41, 5.592], [1.224, 8.068, 7.855], [1.715, 10.263, 13.564], [10.651, 5.596, 3.698], [8.024, 9.311, 12.139], [4.909, 10.353, 1.895], [7.985, 12.453, 5.286], [5.186, 2.396, 10.346], [5.065, 11.269, 8.45], [10.523, 8.939, 1.291], [2.818, 4.643, 2.021], [0.82, 2.501, 11.744], [7.146, 8.048, 7.585]], "Si": [[2.215, 6.113, 3.668], [10.519, 12.45, 7.976], [9.978, 8.315, 11.44], [10.464, 12.968, 1.3], [3.842, 11.143, 13.702], [9.618, 7.076, 5.193], [9.554, 2.613, 6.6], [12.207, 11.131, 12.296], [0.616, 9.507, 6.176], [12.347, 8.649, 5.099], [3.402, 11.361, 3.32], [6.934, 1.017, 10.076], [9.114, 0.348, 4.102], [10.612, 10.103, 4.443], [2.333, 13.147, 2.081], [5.947, 5.275, 4.778], [11.606, 9.004, 12.975], [4.828, 5.428, 1.272], [11.781, 3.722, 9.044], [2.955, 0.179, 5.195], [12.816, 12.424, 8.483], [12.753, 1.926, 10.36], [3.86, 6.156, 5.304], [10.189, 11.989, 5.757], [4.848, 12.033, 10.578], [4.935, 5.686, 12.112], [11.155, 10.923, 2.326], [4.42, 3.139, 6.585], [12.418, 5.742, 11.502], [0.83, 11.709, 7.032]]}}, "run_times": ["melt and quench on a learned NEP in LAMMPS, and an anneal on PET-MAD-S 1.6, 6 runs (100 atoms): 1,184 to 1,233 s each on 4 vCPUs (AMD EPYC).", "r²SCAN+rVV10 relaxation in VASP, 6 runs (100 atoms): 420 to 1,287 s each on 16 vCPUs (AMD EPYC, Intel Xeon).", "r²SCAN response to a field in VASP, 3 runs (100 atoms): 1,448 to 2,739 s each on 16 vCPUs (AMD EPYC).", "r²SCAN+rVV10 force constants in VASP, 3 runs (100 atoms): 621 to 1,490 s each on 16 vCPUs (AMD EPYC).", "r²SCAN+rVV10 elastic constants in VASP, 6 runs (100 atoms): 705 to 1,485 s each on 16 vCPUs (AMD EPYC, Intel Xeon).", "HSE06 levels in VASP, 4 runs (100 atoms): 106 to 162 s each on 16 vCPUs (AMD EPYC).", "r²SCAN optical spectrum in VASP, 4 runs (100 atoms): 403 to 511 s each on 16 vCPUs (AMD EPYC, Intel Xeon).", "r²SCAN response to a field in VASP, with no result: 120 s on 16 vCPUs (AMD EPYC)."]}